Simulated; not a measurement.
{"formula": "Ag5Al2", "space_group": "P-1", "property": "optical response and colour of a metal", "method": {"name": "r²SCAN", "program": "dft", "known_error": "In our tests on 21 metals, its reflectance near 633 nm missed the measured one by 4 percentage points in the median, but by 19 to 28 in copper, TiN and AuAl₂, and in an earlier test by 38 in VN."}, "notes": ["The spectrum is that of independent particles, without local fields or spin–orbit coupling. The free electrons' damping isn't calculated, but taken as 0.1 eV. The transitions between bands are smeared by 0.1 eV, and their lifetimes, which would smooth peaks and dips, are left out.", "A reflectance is a flat surface's at normal incidence, and the colour is that of its mirror reflection in daylight. They and ε are means over polarisations. The film is free-standing and has that mean ε, and the sunlight is AM1.5G. The sphere is far smaller than the wavelength, and a value for a range is a mean over photon energy.", "r²SCAN puts the filled d bands of Ag too high, so any transitions from them begin too low, in a true metal by some tenths of an eV.", "The lowest plasmon is taken as the first energy at which ε₁ rises through zero with an ε₂ under 2, or under 5 if that zero is sharp."], "caution": "The crystal's structure or ground state is in some doubt; see the notes after the results.", "values": {"unscreened_plasma_energy_of_free_electrons_eV": 7.62, "least_unscreened_plasma_energy_over_polarisations_eV": 7.42, "polarisation_of_plasmon_and_onset": "none, as they are those of the mean ε", "lowest_plasmon_eV": null, "interband_onset_eV": null, "reflectance_percent": {"450 nm": 64, "550 nm": 65, "633 nm": 69, "650 nm": 70}, "permittivity_at_633_nm": {"ε1": -12, "ε2": 13}, "interband_ε2": {"0.5 eV": 70, "0.75 eV": 37, "1 eV": 21, "1.25 eV": 13, "1.5 eV": 11, "2 eV": 13, "3 eV": 8.7, "5 eV": 3.6}, "plasmonic_quality_−ε1/ε2_at_633_nm": 0.88, "colour_CIELAB": {"L*": 85, "a*": 1, "b*": 2, "C*": 2}, "sunlight_absorbed_by_an_opaque_piece_percent": 23, "daylight_through_a_10_nm_film_percent": 29, "width_of_hyperbolic_range_eV": 0.0, "absorption_of_a_small_sphere_in_water_um2_per_um3": {"400 to 700 nm": 19, "700 to 1350 nm": 2.9}, "mean_interband_ε2_from_800_to_2500_nm": 27}, "structure": {"cell": {"a": 4.849, "b": 4.98, "c": 5.072, "alpha": 100.05, "beta": 96.87, "gamma": 102.38}, "sites": [["Ag", "1a", 0, 0, 0], ["Ag", "2i", 0.1534, 0.2882, 0.5584], ["Ag", "2i", 0.2925, 0.5937, 0.1425], ["Al", "2i", 0.4183, 0.8529, 0.7151]], "relaxed_in": "r²SCAN", "starting_structure": "a calculated one from the Alexandria database"}, "ground_state": {"method": "r²SCAN", "program": "dft", "energy_above_hull_meV_per_atom": 26, "magnetic_order": "none"}, "notes_on_the_results": {"notes": ["The free electrons' plasma energy is 7.62 eV (7.8 at 59° from b, 7.6 at 40° from a and 7.4 at 32° from b). The mean ε₁ first rises through zero at 8.98 eV, but with an ε₂ of 2.1 that is too damped to count as a plasmon. With such a loss a zero counts only if its width is under a fifth of its energy, and this one's width is more than that energy. The mean ε has no plasmon up to 21 eV.", "The mean ε₂ of the transitions between bands is already over 1 at 0.3 eV, the lowest energy that is looked at, so no onset is given.", "At 633 nm, depending on the polarisation, the reflectance runs from 64 to 72%, a contrast of 8 points.", "The absorption of a small sphere of it in water has no strong, clear peak between 0.5 and 5 eV, but rises to 126 μm² per μm³ by 5 eV. The sphere's plasmon needs ε₁ near −3.5 and a small ε₂.", "The remaining notes are on the crystal's structure and ground state.", "Another structure of this formula, one from Alexandria in space group C2/c, lies 6 meV per atom below the crystal."]}, "run_times": {"this_property": ["r²SCAN single point with independent-particle optics (7 atoms, 588 k-points, 294-point k-mesh for the optics, 88 bands, k·p interpolation between the k-points): 38 s on 16 vCPUs (AMD EPYC)."]}}